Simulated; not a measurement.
{"material": "amorphous Hf₀.₉Si₀.₁O₂ on monolayer WSe₂", "family": "amorphous insulators on monolayer channels", "design": {"channel": "WSe2", "host": "Hf", "guest": "Si", "share": 0.1, "nitrogen": 0}, "what": "one periodic stack of amorphous Hf₀.₉Si₀.₁O₂ and monolayer WSe₂, with two interfaces", "formula": "Hf36W12H8O84Se24Si4", "method": "A stack is periodic, with one perfect trigonal prismatic sheet of 12 formula units between the two faces of a film of the insulator. The film was melted and quenched alone by the learned potential PET-MAD, with every mass set to 25 u, and four hydrogens on each face, which extra anions balance (two H₂O in an oxide). Restraints kept it within 21 Å, the anions apart, and each hydrogen on an anion near its face. That potential, with D3's dispersion, laid the sheet on the film and set the stack's height. Then r²SCAN+rVV10 relaxed its atoms for up to about eight steps at Γ, and r²SCAN at one other k-point lined up the sheet and the film's middle by the potentials at their atoms. The insulator's edges are medians over 6 cells of the glass alone, which PET-MAD quenched and r²SCAN relaxed. They are from PBE0 with 1/ε∞ of exact exchange, in one snapshot of PET-MAD's zero-point and 300 K vibrations. The sheet is cut from the 2H crystal, as r²SCAN+rVV10 relaxes that. Its edges are the free sheet's in HSE06, each moved as spin–orbit coupling moves r²SCAN's. The code is our DFT code, but for the crystal, the spin–orbit shifts and the glass's ε∞, which are VASP's.", "check_against_measurements": {"summary": "This method failed its check, against 20 barriers for holes by photoemission on MoS₂ and WS₂ of one or more layers. A change of insulator was 1.31 eV off (root mean square), where 0.5 was allowed and predicting no change gives 1.28. The values were 1.0 eV off, and the worst, one each of TiO₂ and ZnO, 2.5 eV. Three changes of channel on silica were 0.95 eV off, against 0.57. Six conduction edges by internal photoemission were from 0.4 eV too low to 1.4 eV too high. These figures are from before hydrogen was tethered to the anions in the melt. The channel's gap, which the barrier for electrons subtracts, is unchecked, as are the density, the permittivity and the bonds.", "properties": {}}, "caveats": ["The barriers rest on the dipoles of the film's faces, which the potential and the assumed amount of hydrogen set, and the standard errors leave that out. The potential feels no long-range field, and nothing keeps a film unpolarised. So a stack's barriers are for the film's middle, between faces whose own can differ by 2 eV. An insulator that is grown on a sheet may meet it quite differently, and its screening of the sheet's gap isn't included.", "A stack has a gap if r²SCAN gives it over 0.3 eV at its one k-point. The others are averaged in, and the mean is unsound if they are the majority.", "By our own rule, a cell is partly crystallised if its cations' strongest Bragg peak is over half a perfect crystal's. Glassy ones have 0.15 to 0.4 of it, and some lie between.", "The hybrid's gaps of these glasses can miss those of real films by about 2 eV either way. Silica's is 9.9 eV against a measured 8.9 (Afanas'ev and Stesmans, 2000).", "The quick quench leaves defects in some films, such as molecules of water, or silicon with under four anions."], "this_stack": {"electron_barrier_ev": 2.02, "hole_barrier_ev": 2.695, "r2scan_gap_at_one_k_point_ev": 2.314}, "mean_of_all_stacks": {"electron_barrier_ev": 1.733, "hole_barrier_ev": 2.984, "percent_with_a_gap": 100.0}, "partly_crystallised": false, "strongest_bragg_peak_of_the_cations": 0.306, "closest_pair_across_without_hydrogen": {"atoms": "Se–O", "angstrom": 3.19}, "hydrogens_on_no_anion": 0, "quench_ps": 14.1, "structure_from_learned_potential": {"lattice_angstrom": [[11.424, 0.0, 0.0], [-5.712, 9.894, 0.0], [0.0, 0.0, 26.034]], "sites_fractional": [["W", 0.1695, 0.6696, 0.062], ["Se", 0.8362, 0.3367, 0.9975], ["Se", 0.8358, 0.3361, 0.1251], ["W", 0.3347, 0.0014, 0.0613], ["Se", 0.0032, 0.6697, 0.9982], ["Se", 0.0024, 0.6697, 0.1256], ["W", 0.1692, 0.1688, 0.0614], ["Se", 0.836, 0.8358, 0.9976], ["Se", 0.836, 0.8366, 0.1256], ["W", 0.3362, 0.5032, 0.0619], ["Se", 0.0026, 0.1694, 0.9976], ["Se", 0.0022, 0.17, 0.1242], ["W", 0.5039, 0.8361, 0.0621], ["Se", 0.1697, 0.5039, 0.9982], ["Se", 0.169, 0.5026, 0.1256], ["W", 0.503, 0.3372, 0.0612], ["Se", 0.1688, 0.0021, 0.9976], ["Se", 0.1691, 0.0028, 0.1254], ["W", 0.6693, 0.6701, 0.0616], ["Se", 0.3357, 0.3361, 0.998], ["Se", 0.3358, 0.3356, 0.1254], ["W", 0.835, 0.0021, 0.0613], ["Se", 0.5026, 0.6694, 0.9978], ["Se", 0.5028, 0.6691, 0.1258], ["W", 0.6703, 0.1691, 0.0611], ["Se", 0.3375, 0.8354, 0.9986], ["Se", 0.3362, 0.8364, 0.1257], ["W", 0.8359, 0.503, 0.0616], ["Se", 0.5026, 0.1692, 0.9977], ["Se", 0.5017, 0.1685, 0.1238], ["W", 0.0024, 0.8363, 0.0617], ["Se", 0.6699, 0.5035, 0.9976], ["Se", 0.6691, 0.5032, 0.1253], ["W", 0.0025, 0.3369, 0.0613], ["Se", 0.6689, 0.0019, 0.9974], ["Se", 0.6701, 0.0036, 0.1256], ["Hf", 0.6519, 0.2291, 0.3995], ["O", 0.4328, 0.0342, 0.7063], ["O", 0.9525, 0.1993, 0.3287], ["Si", 0.5521, 0.2216, 0.28], ["O", 0.2503, 0.1672, 0.3662], ["O", 0.7781, 0.7305, 0.3595], ["O", 0.7079, 0.6525, 0.5391], ["O", 0.9989, 0.0334, 0.3763], ["Hf", 0.5664, 0.2302, 0.69], ["Hf", 0.3887, 0.5567, 0.6529], ["O", 0.3084, 0.122, 0.4671], ["Hf", 0.2884, 0.1271, 0.598], ["O", 0.8396, 0.9061, 0.5641], ["O", 0.4968, 0.9639, 0.8381], ["O", 0.7811, 0.4283, 0.4083], ["Hf", 0.1986, 0.6619, 0.7413], ["O", 0.3944, 0.8259, 0.5772], ["Hf", 0.6174, 0.9614, 0.4642], ["O", 0.3651, 0.424, 0.7108], ["O", 0.554, 0.699, 0.5989], ["O", 0.5935, 0.8255, 0.5134], ["Hf", 0.3041, 0.0317, 0.334], ["Hf", 0.9124, 0.2292, 0.5118], ["Hf", 0.3424, 0.2482, 0.7973], ["O", 0.5991, 0.9746, 0.6443], ["O", 0.1549, 0.613, 0.5773], ["O", 0.4602, 0.1005, 0.3821], ["Hf", 0.9278, 0.3642, 0.7423], ["O", 0.1806, 0.921, 0.3997], ["Hf", 0.9157, 0.7973, 0.5225], ["Hf", 0.2127, 0.9579, 0.7079], ["Hf", 0.8022, 0.1538, 0.6587], ["Hf", 0.089, 0.1552, 0.3083], ["O", 0.5157, 0.3032, 0.7549], ["O", 0.6477, 0.3165, 0.3281], ["O", 0.9629, 0.2121, 0.7122], ["O", 0.2632, 0.4356, 0.8834], ["O", 0.9307, 0.3948, 0.6618], ["Hf", 0.667, 0.5807, 0.6123], ["O", 0.7264, 0.9152, 0.4133], ["O", 0.9706, 0.3622, 0.8171], ["Hf", 0.959, 0.9345, 0.6308], ["O", 0.8123, 0.5667, 0.2766], ["O", 0.1949, 0.7742, 0.6833], ["O", 0.3903, 0.4614, 0.5814], ["O", 0.2396, 0.3435, 0.3], ["O", 0.169, 0.6297, 0.4187], ["O", 0.8542, 0.7111, 0.6324], ["O", 0.1342, 0.3756, 0.5332], ["O", 0.7079, 0.0753, 0.5359], ["O", 0.0653, 0.9196, 0.5703], ["Hf", 0.9652, 0.5473, 0.4421], ["Hf", 0.0432, 0.4237, 0.6019], ["Hf", 0.1637, 0.2695, 0.7059], ["Hf", 0.669, 0.2778, 0.5554], ["O", 0.5684, 0.7996, 0.3155], ["O", 0.524, 0.0669, 0.2789], ["O", 0.9857, 0.5729, 0.7417], ["O", 0.9258, 0.2132, 0.5932], ["O", 0.3216, 0.106, 0.8441], ["O", 0.193, 0.3094, 0.4163], ["Hf", 0.5211, 0.6234, 0.516], ["O", 0.2213, 0.7913, 0.4983], ["O", 0.0911, 0.9365, 0.3085], ["O", 0.9531, 0.6542, 0.3792], ["O", 0.332, 0.6398, 0.5044], ["O", 0.4786, 0.4589, 0.8131], ["Hf", 0.669, 0.9045, 0.5856], ["Hf", 0.2217, 0.489, 0.4474], ["Hf", 0.5786, 0.5032, 0.7394], ["O", 0.9817, 0.8973, 0.4564], ["O", 0.1859, 0.405, 0.6437], ["O", 0.3651, 0.5547, 0.3884], ["Hf", 0.75, 0.5354, 0.3467], ["Hf", 0.3926, 0.879, 0.65], ["Hf", 0.8841, 0.6551, 0.708], ["O", 0.0073, 0.8641, 0.7006], ["O", 0.6396, 0.4175, 0.5782], ["O", 0.637, 0.3129, 0.2306], ["O", 0.8165, 0.9814, 0.6506], ["O", 0.2751, 0.9677, 0.6314], ["Hf", 0.143, 0.1152, 0.4387], ["O", 0.6895, 0.0951, 0.3616], ["O", 0.555, 0.5056, 0.3516], ["O", 0.4286, 0.2454, 0.6461], ["O", 0.2376, 0.1349, 0.7378], ["O", 0.247, 0.6431, 0.8133], ["O", 0.1316, 0.1161, 0.6489], ["O", 0.7701, 0.17, 0.4479], ["O", 0.3179, 0.8593, 0.3385], ["O", 0.9322, 0.6417, 0.496], ["Hf", 0.5203, 0.933, 0.332], ["O", 0.451, 0.9898, 0.4714], ["O", 0.5867, 0.2471, 0.4749], ["O", 0.5786, 0.608, 0.6781], ["O", 0.7022, 0.4724, 0.6862], ["O", 0.4738, 0.8383, 0.4081], ["O", 0.3999, 0.1968, 0.2865], ["Si", 0.2718, 0.3641, 0.5399], ["Hf", 0.5854, 0.7036, 0.3786], ["O", 0.0361, 0.0722, 0.2399], ["O", 0.4445, 0.1341, 0.5515], ["Si", 0.2718, 0.7212, 0.5394], ["O", 0.7619, 0.6488, 0.7604], ["O", 0.9769, 0.1325, 0.4644], ["Hf", 0.3114, 0.929, 0.8391], ["O", 0.2151, 0.8559, 0.7736], ["O", 0.672, 0.2194, 0.6268], ["Hf", 0.2898, 0.8314, 0.4236], ["O", 0.1441, 0.462, 0.7392], ["O", 0.3594, 0.4371, 0.488], ["O", 0.1988, 0.8169, 0.8954], ["O", 0.7335, 0.2216, 0.724], ["O", 0.1907, 0.291, 0.789], ["O", 0.2219, 0.2072, 0.5427], ["O", 0.3654, 0.7012, 0.6881], ["O", 0.011, 0.3962, 0.4548], ["Si", 0.4358, 0.1193, 0.4892], ["Hf", 0.9748, 0.8391, 0.3814], ["Hf", 0.3499, 0.3821, 0.3596], ["O", 0.8701, 0.3729, 0.5416], ["Hf", 0.8666, 0.105, 0.3936], ["O", 0.5957, 0.6457, 0.4485], ["Hf", 0.1655, 0.441, 0.8215], ["H", 0.0543, 0.9071, 0.2744], ["H", 0.0082, 0.1036, 0.2107], ["H", 0.5981, 0.2745, 0.1976], ["H", 0.7739, 0.4954, 0.2511], ["H", 0.4568, 0.5053, 0.839], ["H", 0.2656, 0.4004, 0.9165], ["H", 0.172, 0.7222, 0.897], ["H", 0.5741, 0.0193, 0.8191]]}, "structure_after_r2scan": {"lattice_angstrom": [[11.424, 0.0, 0.0], [-5.712, 9.894, 0.0], [0.0, 0.0, 26.034]], "sites_fractional": [["W", 0.1446, 0.6529, 0.06], ["Se", 0.8108, 0.3194, 0.9952], ["Se", 0.8111, 0.3193, 0.1238], ["W", 0.3093, 0.9848, 0.0596], ["Se", 0.977, 0.6524, 0.9962], ["Se", 0.977, 0.6526, 0.1239], ["W", 0.1442, 0.1519, 0.06], ["Se", 0.8107, 0.8193, 0.9955], ["Se", 0.8107, 0.8196, 0.124], ["W", 0.3106, 0.4862, 0.06], ["Se", 0.9777, 0.1528, 0.9957], ["Se", 0.9768, 0.1531, 0.1231], ["W", 0.4778, 0.8196, 0.06], ["Se", 0.1442, 0.4869, 0.9956], ["Se", 0.144, 0.486, 0.1241], ["W", 0.478, 0.3202, 0.0597], ["Se", 0.1437, 0.9862, 0.9954], ["Se", 0.1439, 0.9855, 0.1243], ["W", 0.6441, 0.6529, 0.0597], ["Se", 0.3106, 0.3187, 0.9962], ["Se", 0.311, 0.3194, 0.1241], ["W", 0.8099, 0.9855, 0.0596], ["Se", 0.4773, 0.6529, 0.9957], ["Se", 0.4774, 0.6526, 0.1241], ["W", 0.6449, 0.1525, 0.0594], ["Se", 0.3116, 0.8191, 0.9958], ["Se", 0.3107, 0.8193, 0.1242], ["W", 0.81, 0.4853, 0.0598], ["Se", 0.4771, 0.1523, 0.9956], ["Se", 0.477, 0.1519, 0.1229], ["W", 0.9776, 0.8201, 0.0598], ["Se", 0.6441, 0.4863, 0.9954], ["Se", 0.6443, 0.4869, 0.1239], ["W", 0.9775, 0.3203, 0.0595], ["Se", 0.6437, 0.9854, 0.9952], ["Se", 0.6444, 0.9863, 0.124], ["Hf", 0.6624, 0.2348, 0.4004], ["O", 0.4443, 0.0403, 0.7052], ["O", 0.9563, 0.1995, 0.3278], ["Si", 0.556, 0.2371, 0.2834], ["O", 0.2504, 0.166, 0.366], ["O", 0.7885, 0.7347, 0.3595], ["O", 0.7165, 0.6577, 0.5387], ["O", 0.0027, 0.034, 0.3758], ["Hf", 0.5765, 0.237, 0.6899], ["Hf", 0.3984, 0.5629, 0.6527], ["O", 0.319, 0.1306, 0.4671], ["Hf", 0.296, 0.1319, 0.5979], ["O", 0.8502, 0.9111, 0.564], ["O", 0.4758, 0.9563, 0.8633], ["O", 0.7906, 0.4337, 0.4102], ["Hf", 0.2103, 0.6682, 0.7417], ["O", 0.401, 0.8296, 0.5769], ["Hf", 0.624, 0.9647, 0.4648], ["O", 0.3746, 0.4307, 0.7104], ["O", 0.5644, 0.7038, 0.5988], ["O", 0.6006, 0.8293, 0.5137], ["Hf", 0.318, 0.0422, 0.3348], ["Hf", 0.9217, 0.2333, 0.5114], ["Hf", 0.35, 0.2538, 0.7965], ["O", 0.6082, 0.9791, 0.6434], ["O", 0.1624, 0.6166, 0.5768], ["O", 0.4686, 0.1118, 0.3857], ["Hf", 0.9374, 0.3704, 0.7425], ["O", 0.1903, 0.9305, 0.4005], ["Hf", 0.926, 0.8021, 0.5231], ["Hf", 0.2249, 0.9635, 0.7094], ["Hf", 0.8105, 0.1581, 0.659], ["Hf", 0.0924, 0.1555, 0.3077], ["O", 0.5244, 0.3096, 0.754], ["O", 0.6648, 0.3246, 0.3288], ["O", 0.9719, 0.2185, 0.7118], ["O", 0.2806, 0.4404, 0.881], ["O", 0.9408, 0.4036, 0.6617], ["Hf", 0.6778, 0.5873, 0.6123], ["O", 0.7305, 0.9189, 0.4125], ["O", 0.9811, 0.3682, 0.8172], ["Hf", 0.9699, 0.9412, 0.631], ["O", 0.8248, 0.5722, 0.2777], ["O", 0.2039, 0.7797, 0.6837], ["O", 0.3964, 0.4673, 0.5807], ["O", 0.2407, 0.3444, 0.2998], ["O", 0.1789, 0.6358, 0.4186], ["O", 0.8653, 0.7172, 0.6317], ["O", 0.1406, 0.3786, 0.5333], ["O", 0.7174, 0.0791, 0.5353], ["O", 0.0765, 0.9263, 0.5704], ["Hf", 0.9752, 0.5509, 0.4432], ["Hf", 0.052, 0.428, 0.6022], ["Hf", 0.1729, 0.2766, 0.7057], ["Hf", 0.678, 0.2831, 0.5556], ["O", 0.5723, 0.8027, 0.3156], ["O", 0.4986, 0.0729, 0.2855], ["O", 0.9967, 0.5796, 0.7425], ["O", 0.9331, 0.2186, 0.5934], ["O", 0.3215, 0.1086, 0.8428], ["O", 0.2046, 0.3126, 0.4153], ["Hf", 0.5292, 0.6283, 0.516], ["O", 0.2267, 0.7962, 0.4987], ["O", 0.1036, 0.9431, 0.3083], ["O", 0.9641, 0.6593, 0.3805], ["O", 0.3389, 0.6449, 0.5031], ["O", 0.4874, 0.4649, 0.8121], ["Hf", 0.6791, 0.9091, 0.5857], ["Hf", 0.2338, 0.4938, 0.4442], ["Hf", 0.5896, 0.5103, 0.7395], ["O", 0.9898, 0.9008, 0.4567], ["O", 0.1951, 0.4124, 0.6438], ["O", 0.3757, 0.5547, 0.3852], ["Hf", 0.7635, 0.5407, 0.3479], ["Hf", 0.4008, 0.8844, 0.6497], ["Hf", 0.8959, 0.6605, 0.7072], ["O", 0.0189, 0.8703, 0.7004], ["O", 0.6508, 0.4238, 0.578], ["O", 0.6346, 0.3096, 0.2307], ["O", 0.8258, 0.9865, 0.6501], ["O", 0.2828, 0.9734, 0.6322], ["Hf", 0.151, 0.1184, 0.4387], ["O", 0.6951, 0.0997, 0.3598], ["O", 0.5675, 0.5087, 0.3518], ["O", 0.4375, 0.25, 0.6455], ["O", 0.2483, 0.1426, 0.7361], ["O", 0.2577, 0.648, 0.8133], ["O", 0.1393, 0.1247, 0.6474], ["O", 0.7775, 0.1726, 0.4472], ["O", 0.3238, 0.865, 0.3411], ["O", 0.9409, 0.6453, 0.4968], ["Hf", 0.5249, 0.9348, 0.3344], ["O", 0.4585, 0.9942, 0.4727], ["O", 0.5972, 0.2525, 0.4757], ["O", 0.588, 0.613, 0.6777], ["O", 0.7121, 0.4788, 0.6855], ["O", 0.4796, 0.8451, 0.4082], ["O", 0.4162, 0.2354, 0.2967], ["Si", 0.279, 0.369, 0.5391], ["Hf", 0.5925, 0.701, 0.3769], ["O", 0.0406, 0.0734, 0.2393], ["O", 0.4531, 0.1398, 0.5517], ["Si", 0.2789, 0.725, 0.5389], ["O", 0.7742, 0.6555, 0.759], ["O", 0.9854, 0.1372, 0.4634], ["Hf", 0.2998, 0.9274, 0.8452], ["O", 0.2336, 0.8635, 0.7743], ["O", 0.6816, 0.2247, 0.6267], ["Hf", 0.2965, 0.8376, 0.4245], ["O", 0.1539, 0.4673, 0.739], ["O", 0.367, 0.4432, 0.4872], ["O", 0.1577, 0.823, 0.8941], ["O", 0.7438, 0.2291, 0.7236], ["O", 0.1983, 0.2959, 0.7878], ["O", 0.2307, 0.2123, 0.5415], ["O", 0.3753, 0.7073, 0.688], ["O", 0.0217, 0.3993, 0.453], ["Si", 0.4454, 0.1258, 0.4893], ["Hf", 0.9851, 0.8438, 0.3814], ["Hf", 0.3594, 0.3777, 0.3559], ["O", 0.8785, 0.3771, 0.5394], ["Hf", 0.8725, 0.1066, 0.393], ["O", 0.6019, 0.6535, 0.4479], ["Hf", 0.1753, 0.4466, 0.8212], ["H", 0.0678, 0.9078, 0.2745], ["H", 0.0015, 0.0991, 0.2119], ["H", 0.5865, 0.2697, 0.1991], ["H", 0.796, 0.5059, 0.2507], ["H", 0.4612, 0.5057, 0.8391], ["H", 0.2797, 0.4081, 0.9151], ["H", 0.0949, 0.7304, 0.9024], ["H", 0.5584, 0.9672, 0.8496]]}, "definitions": "The barrier for holes is the channel's valence edge less the insulator's, and that for electrons is the insulator's conduction edge less the channel's. By our own rule, the glass's valence edge passes over one filled level for every 20 anions, which in oxides usually puts it 0.2 to 0.7 eV under the highest, and with nitrogen can put it further. Its conduction edge passes over up to as many empty levels that are spread over fewer than ten atoms.", "run_times": ["r²SCAN and HSE06 on the channel in our DFT code, 2 runs (3 to 12 atoms): 24 to 45 s each on 16 vCPUs (AMD EPYC, Intel Xeon).", "melt, quench and vibrations of the glass with PET-MAD, 6 runs (99 atoms): 1,576 to 2,757 s each on 4 vCPUs (AMD EPYC).", "r²SCAN relaxation of the glass in our DFT code, 6 runs (99 atoms): 158 to 299 s each on 16 vCPUs (AMD EPYC, Intel Xeon).", "levels of the glass in our DFT code, once with HSE06 and twice with dielectric-dependent PBE0, 6 runs (99 atoms): 419 to 753 s each on 16 vCPUs (AMD EPYC, Intel Xeon).", "melt and quench of the film with PET-MAD, 16 runs (132 atoms): 830 to 1,833 s each on 4 vCPUs (AMD EPYC, Intel Xeon).", "relaxation of the sheet on the film with PET-MAD and D3, 16 runs (168 atoms): 453 to 750 s each on 4 vCPUs (AMD EPYC).", "r²SCAN+rVV10 relaxation of the stack in our DFT code, 16 runs (168 atoms): 106 to 596 s each on 16 vCPUs (AMD EPYC, Intel Xeon)."]}